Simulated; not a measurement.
{"formula": "SiAs2", "space_group": "Pbam", "property": "point defect", "of": {"defect": "O on As's site", "site": ["As", "4g", 0.1671, 0.2942, 0]}, "method": {"name": "DD-RSH-CAM supercell at one k-point, with the atoms held where r²SCAN+rVV10 left them after a search in PBEsol, and corrected for its size", "program": "VASP 6.6.1, with our DFT code for the band gap and the permittivities, and pydefect 0.10.1 for the correction", "known_error": "Seventeen donors' levels were 0.19 eV from measured ones on average, but the six deeper than 0.1 eV were 0.4 off and the worst 1.7."}, "notes": ["Only the nearest neighbours are listed, so longer bonds may be left out.", "The remaining notes are on the crystal's structure and ground state.", "The gap in r²SCAN+rVV10 is typically 20 to 30% too narrow, by our tests."], "caution": "Some of these results are doubtful; see the notes after them.", "values": {"host_band_gap_eV": 1.52, "stable_charges": [1, 0, -1], "transition_levels": [{"charges": "+1/0", "above_valence_band_eV": 0.4, "below_conduction_band_eV": 1.12}, {"charges": "0/-1", "above_valence_band_eV": 1.05, "below_conduction_band_eV": 0.48}]}, "structure": {"cell": {"a": 10.171, "b": 15.047, "c": 3.65}, "sites": [["Si", "4g", 0.0918, 0.1462, 0], ["Si", "4h", 0.1897, 0.7641, 0.5], ["As", "4g", 0.1671, 0.2942, 0], ["As", "4g", 0.2277, 0.5449, 0], ["As", "4h", 0.0472, 0.8896, 0.5], ["As", "4h", 0.0983, 0.6141, 0.5]], "relaxed_in": "r²SCAN+rVV10", "starting_structure": "a calculated one from the Materials Project"}, "ground_state": {"method": "r²SCAN+rVV10", "program": "our DFT code", "energy_above_hull_meV_per_atom": 0, "magnetic_order": "none"}, "notes_on_the_results": {"notes": ["Charges from +1 to −1 were calculated, in a supercell of 72 atoms whose images lie 10.2 Å apart. There, at one mean-value k-point, away from Γ, VASP relaxed ten defect structures with PBEsol, and then, with r²SCAN+rVV10, the best at each charge that the defect held. A relaxation stops, often at its first step in the second functional, once it is predicted to gain under 4 meV more in the first or 8 meV in the second, and that gain is counted. One that runs out of steps may have up to 50 meV left. The size correction (after Kumagai and Oba) uses a static permittivity of 9.1 to 12.5 by axis. Of three sites it is on the one that is lowest at a charge of +1, by 0.05 and 0.51 eV in PBEsol. Its other charges were started only there, and on another site its levels may differ. Of the four sites that As has, only three were calculated.", "VASP then ran DD-RSH-CAM on three of the defect's structures and on the perfect cell, with the atoms held. Those are the states that were stable in r²SCAN or might become so, and the hybrid hasn't tested any other charge. The valence-band top is the perfect cell's highest level, moved by r²SCAN's step from its k-point to the true top, and the gap of 1.5 eV is DD-RSH-CAM's by our DFT code. DD-RSH-CAM's share of exact exchange falls from 100% at short range to 10% at long range, which is the inverse of the crystal's electronic permittivity, and is half way between at 0.4 Å.", "As the Fermi level rises through the gap, the defect's charge goes from +1 to 0, then −1. (+1/0) lies 0.40 eV above the valence-band top and 1.12 eV below the conduction-band bottom. (0/−1) lies 1.05 eV above the valence-band top and 0.48 eV below the conduction-band bottom.", "Counting from the valence-band top, the study from r²SCAN+rVV10's energies, in HSE06's gap of 1.5 eV, has (+1/0) at 0.35 eV; (0/−1) at 0.96 eV. That puts (+1/0) 1.15 eV and (0/−1) 0.54 eV below HSE06's conduction-band bottom.", "At a charge of +1, it has 3 Si at 1.87 Å, where As had 3 Si at 2.37 Å, and lies 0.9 Å off the site. At a charge of 0, with one unpaired electron and 49% of the atoms' spin on one Si, it has 2 Si at 1.68 Å, where As had 3 Si at 2.37 Å (of which 1 Si is now 3.36 Å away), and lies 0.9 Å off the site, and one Si atom has moved 0.8 Å away from the defect's site. At a charge of −1, it has 2 Si at 1.68 Å, where As had 3 Si at 2.37 Å (of which 1 Si is now 3.62 Å away), and lies 0.8 Å off the site, and one Si atom has moved 1.1 Å away from the defect's site.", "At a charge of −1, DD-RSH-CAM leaves a force of 0.7 eV/Å, net of any in the perfect cell, on an atom, so that state might gain up to some tenths of an eV by relaxing."]}, "run_times": {"this_property": ["Our DFT code, r²SCAN DFPT permittivity and Born charges with their ground state (24 atoms, 40 k-points, further k-points of its own for the field's response): 92 s on 16 vCPUs (AMD EPYC).", "Our DFT code, RPA@r²SCAN dielectric matrix at one q-point with its ground state (24 atoms, 3 k-points, 2,330 empty bands, 100 eV screening cutoff): 2.1 min on 16 vCPUs (AMD EPYC).", "Our DFT code, DD-RSH-CAM single point (24 atoms, 32 k-points): 3.9 min on 32 vCPUs (AMD EPYC).", "Our DFT code, DD-RSH-CAM's screened stand-in single point with band energies (24 atoms, 32 k-points, bands at 2 k-points): 5.7 min on 32 vCPUs (Intel Xeon).", "Our DFT code, r²SCAN single point (24 atoms, 20 k-points): 8 s on 16 vCPUs (AMD EPYC).", "Our DFT code, r²SCAN single point (24 atoms, 72 k-points): 31 s on 4 vCPUs (Intel Xeon 6975P-C).", "Our DFT code, r²SCAN single point with band energies, 4 runs (24 atoms): from 23 s (20 k-points, bands at 15 k-points) to 31 s (20 k-points, bands at 7 k-points) on 4 vCPUs, summing to 1.9 min.", "Our DFT code, HSE06 single point with band energies (24 atoms, 32 k-points, bands at 2 k-points): 4.0 min on 32 vCPUs (AMD EPYC).", "Our DFT code, r²SCAN DFPT Γ-point phonons, permittivity and Born charges with their ground state (24 atoms, 40 k-points, further k-points of its own for the field's response): 4.3 min on 16 vCPUs (AMD EPYC).", "pydefect, finite-size charge corrections, 11 runs: 2 to 3 s each on 4 vCPUs, summing to 24 s.", "Its runs, timed or not, include those on the perfect crystal, and the semilocal search for the defect's structures."]}}